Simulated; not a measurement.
{"formula": "Sr2CaSe3", "space_group": "Immm", "property": "lattice thermal conductivity", "of": {"temperature_K": 300}, "method": {"name": "the phonons' Boltzmann equation with three-phonon, four-phonon and isotope scattering, and wave-like tunnelling between branches, on forces from r²SCAN+rVV10", "program": "The DFT code, phono3py 4.13 and FourPhonon 1.3, with our own scripts for the force constants", "known_error": "In our test of r²SCAN near 300 K on 44 crystals that are bonded in three dimensions, it lay typically 13% above single crystals' measured values and 50% above polycrystals', and one in ten was off by a factor of 2."}, "notes": ["Sr and Ca are ordered here on sites with like surroundings, over which a real sample may mix them at random. The conductivity is the ordered model's. Scattering by disorder is left out, so the disordered alloy's may be several times lower, above all where it mixes unlike masses.", "The conductivity is a mean over directions, for the perfect lattice as it is at 0 K, whether or not that survives to this temperature.", "The force constants were fitted to the forces in 156 randomly displaced supercells, with Born charges found by perturbation theory with r²SCAN.", "The strongest bonds set the cubic forces' share, which says little of a loosely held atom.", "The carriers' medians are weighted by the heat that each mode carries, and that of the free path needn't be the product of the other two. These medians follow whichever modes still carry the heat, so more scattering can raise them.", "Branches are counted from the lowest at each wavevector.", "The phonons' mesh has 2,210 wavevectors, and a listed mode's share of the heat is that of all its equivalent wavevectors together. The modes nearest Γ also stand for the longer waves that the mesh misses, so their shares, and those of the lowest frequencies, depend on the mesh.", "Tunnelling between branches is in the conductivity, and is left out of the shares of the heat and of the medians.", "The grains' walls are taken to scatter every phonon. The values by axis within one grain include tunnelling.", "An element's sites are numbered in the order in which the structure lists them.", "Wavevectors q are in the reciprocal axes of the conventional cell.", "The remaining notes are on the crystal's structure and ground state.", "The gap in r²SCAN+rVV10 is typically 20 to 30% too narrow, by our tests."], "values": {"conductivity_W_per_m_K": 9.3, "conductivity_by_axis_W_per_m_K": {"a": 9.4, "b": 9.9, "c": 8.4}, "isotopically_pure_conductivity_W_per_m_K": 9.7, "conductivity_in_100_nm_grains_W_per_m_K": 5.8, "conductivity_by_axis_within_one_100_nm_grain_W_per_m_K": {"a": 6.1, "b": 6.3, "c": 5.1}, "frequency_below_which_heat_is_carried_in_100_nm_grains_cm-1": {"50%": 82, "90%": 130}, "percent_of_heat_by_the_lowest_three_branches_in_100_nm_grains": 55, "lattice_thermal_diffusivity_mm2_per_s": 6.7, "isochoric_heat_capacity_MJ_per_m3_K": 1.38, "heat_carriers": {"median_free_path_nm": 34, "median_speed_km_per_s": 2.2, "median_lifetime_ps": 15, "percent_of_heat_capacity_that_carries_half_the_heat": 4.3}, "frequency_below_which_heat_is_carried_cm-1": {"50%": 67, "90%": 120}, "percent_of_heat_by_frequency_cm-1": {"0 to 20": 16, "20 to 40": 13, "40 to 60": 16, "60 to 80": 17, "80 to 100": 18, "100 to 120": 10, "120 to 140": 5, "over 140": 5}, "percent_of_heat_by_branch": {"1": 34, "2": 17, "3": 16, "4": 7, "5": 5, "6": 5, "7 to 18": 15}, "modes_that_carry_the_most_heat": [{"branch": 1, "at": "q = (1/17, 0, 0)", "equivalent_wavevectors": 2, "frequency_cm-1": 11, "speed_km_per_s": 2.4, "lifetime_ps": 1000, "percent_of_heat": 2.6}, {"branch": 1, "at": "q = (0, 1/13, 0)", "equivalent_wavevectors": 2, "frequency_cm-1": 10, "speed_km_per_s": 2.3, "lifetime_ps": 1200, "percent_of_heat": 2.4}, {"branch": 2, "at": "q = (0, 1/13, 0)", "equivalent_wavevectors": 2, "frequency_cm-1": 10, "speed_km_per_s": 2.3, "lifetime_ps": 1000, "percent_of_heat": 2.1}, {"branch": 1, "at": "q = (0, 0, 1/5)", "equivalent_wavevectors": 2, "frequency_cm-1": 12, "speed_km_per_s": 2.4, "lifetime_ps": 740, "percent_of_heat": 2.1}, {"branch": 1, "at": "q = (1/17, 1/13, 1/5)", "equivalent_wavevectors": 8, "frequency_cm-1": 19, "speed_km_per_s": 2.4, "lifetime_ps": 260, "percent_of_heat": 2.0}, {"branch": 1, "at": "q = (1/17, 0, 1/5)", "equivalent_wavevectors": 4, "frequency_cm-1": 16, "speed_km_per_s": 2.3, "lifetime_ps": 420, "percent_of_heat": 1.7}, {"branch": 2, "at": "q = (1/17, 0, 1/5)", "equivalent_wavevectors": 4, "frequency_cm-1": 16, "speed_km_per_s": 2.4, "lifetime_ps": 320, "percent_of_heat": 1.4}, {"branch": 1, "at": "q = (1/17, 2/13, 1/5)", "equivalent_wavevectors": 8, "frequency_cm-1": 25, "speed_km_per_s": 2.3, "lifetime_ps": 160, "percent_of_heat": 1.0}], "heat_capacity_weighted_anharmonic_linewidth_percent_of_frequency": 0.83, "cubic_forces_at_classical_thermal_displacements_percent_of_harmonic": 18, "four_phonon_percent_of_heat_carrying_phonons_scattering": 12, "tunnelling_percent_of_conductivity": 2}, "structure": {"cell": {"a": 4.332, "b": 6.15, "c": 13.011}, "sites": [["Sr", "4i", 0, 0, 0.3326], ["Ca", "2a", 0, 0, 0], ["Se", "2d", 0.5, 0, 0.5], ["Se", "4j", 0.5, 0, 0.1593]], "relaxed_in": "r²SCAN+rVV10", "starting_structure": "a calculated one from the Alexandria database"}, "ground_state": {"method": "r²SCAN+rVV10", "program": "dft", "energy_above_hull_meV_per_atom": 14, "magnetic_order": "none"}, "notes_on_the_results": {"notes": ["The conductivity would be 19% higher without four-phonon scattering, and 1% lower in the relaxation-time approximation.", "Our own correction for the longest sound waves, which phono3py's mesh samples poorly, gives 7% of the conductivity.", "By the fitted force constants, the lowest optical mode at Γ is 95 cm⁻¹, moving the atoms mostly along b, with 54% of its kinetic energy on Sr and 46% on Se (46% on Se2); and the lowest mode of the waves that double the cell, at the zone-boundary point q = (0, 0, 1), is 55 cm⁻¹, moving the atoms mostly along b, with 56% of its kinetic energy on Sr and 44% on Se (44% on Se2). A mode can be low because its atoms are heavy, so these shares needn't show which atom is held most loosely.", "A separate calculation of its harmonic spectrum, by frozen waves, found no imaginary mode at its own wavevectors."]}, "run_times": {"this_property": ["Drawing of randomly displaced supercells: 1 s on 4 vCPUs (AMD EPYC).", "r²SCAN+rVV10 single point, 114 runs: from 6 s (24 atoms, 16 k-points) to 52 s (30 atoms, 12 k-points) on 16 vCPUs, summing to 21 min.", "r²SCAN+rVV10 single point, 46 runs: from 12 s (18 atoms, 12 k-points) to 21 s (30 atoms, 6 k-points) on 4 vCPUs (AMD EPYC), summing to 12 min.", "r²SCAN DFPT permittivity and Born charges with their ground state (6 atoms, 48 k-points, further k-points of its own for the field's response): 42 s on 4 vCPUs (AMD EPYC).", "phono3py and FourPhonon, phonon Boltzmann transport with three-phonon scattering and randomly sampled four-phonon processes, after a fit of force constants to given forces (6 atoms, 2,210 three-phonon q-points): 6.9 min on 16 vCPUs (AMD EPYC).", "Together these used 8.4 vCPU-hours."]}}